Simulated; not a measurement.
{"formula": "Ag2HgF8", "space_group": "P4/mcc", "property": "band gap", "method": {"name": "HSE06, without phonons or spin–orbit coupling, but for the values that name the coupling", "program": "dft", "known_error": "In our one test on a compound with trivalent Cu, Ag or Au, the mixed-valent AgO, HSE06's gap was a few tenths of an eV narrower than the measured one, though it often overstates other metals' gaps between d levels."}, "notes": ["If this gap lies between the filled and the empty d levels of Ag, excitations within that shell can absorb light far below it.", "The change that spin–orbit coupling makes to the gap is from HSE06 made self-consistent with it."], "values": {"band_gap_eV": 3.0, "gap_type": "direct", "valence_top_at": "M", "conduction_bottom_at": "M", "least_direct_gap_eV": 3.0, "band_gap_with_spin_orbit_eV": 2.84, "least_direct_gap_with_spin_orbit_eV": 2.84}, "structure": {"cell": {"a": 5.588, "c": 10.576}, "sites": [["Ag", "4e", 0, 0.5, 0], ["Hg", "2a", 0, 0, 0.25], ["F", "16n", 0.1647, 0.3112, 0.1255]], "relaxed_in": "r²SCAN", "starting_structure": "a guess, made by putting other elements into another crystal's structure, and relaxing or resizing it with learned potentials"}, "ground_state": {"method": "r²SCAN", "program": "dft", "energy_above_hull_meV_per_atom": 0, "band_gap_eV": 1.54, "band_gap_with_spin_orbit_eV": 1.41, "magnetic_order": "none"}, "notes_on_the_results": {"notes": ["In hindsight, the test on AgO probably shows no error of HSE06's."]}, "run_times": {"this_property": ["HSE06 single point (22 atoms, 32 k-points): 24 s on 16 vCPUs (Intel Xeon).", "HSE06 single point with band energies (22 atoms, 18 k-points, bands at 1 k-point): 19 s on 16 vCPUs (Intel Xeon).", "HSE06+SOC single point with band energies (22 atoms, 18 k-points, bands at 1 k-point): 57 s on 32 vCPUs (Intel Xeon).", "Together these used 42 vCPU-minutes."]}}